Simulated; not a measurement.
{"formula": "FrCuCl6", "space_group": "P-1", "property": "band gap", "method": {"name": "HSE06, without phonons or spin–orbit coupling, but for the values that name the coupling", "program": "dft", "known_error": "In our one test on a compound with trivalent Cu, Ag or Au, the mixed-valent AgO, HSE06's gap was a few tenths of an eV narrower than the measured one, though it often overstates other metals' gaps between d levels."}, "notes": ["If this gap lies between the filled and the empty d levels of Cu, HSE06 may overstate it, since in pyrite it sets such levels over 1 eV farther apart than GW does (Zhang and Jiang, 2021, Front. Chem. 9, 747972).", "HSE06's band edges were sought on its k-mesh, at points where the ground state's bands lie at or near their edges, and where its own levels pointed to a narrower gap. So a place that symmetry doesn't fix is usually taken from those bands, and is only rough.", "The change that spin–orbit coupling makes to the gap is from HSE06 made self-consistent with it.", "Coordinates of k are in the reciprocal axes of the conventional cell.", "The remaining notes are on the crystal's structure and ground state.", "Nearly all the compounds of Fr from which the hull is built are copies of like elements' compounds, so a missing competing phase is likelier than usual.", "r²SCAN binds monovalent Cu in halides too weakly against divalent Cu and the metal, by 0.3 to 0.5 eV for each Cu atom in our tests against measurement. So it makes the real CuCl, CuBr and CuI unstable, and halides with less Cu too stable."], "values": {"band_gap_eV": 1.79, "gap_type": "indirect", "valence_top_at": "zone-boundary point k = (0, 0, 0.5)", "conduction_bottom_at": "near k = (0.34, 0.51, −0.39)", "least_direct_gap_eV": 1.96, "least_direct_gap_at": "near k = (−0.32, 0.24, 0.42)", "band_gap_with_spin_orbit_eV": 1.78, "least_direct_gap_with_spin_orbit_eV": 1.95}, "structure": {"cell": {"a": 5.955, "b": 6.958, "c": 6.6, "alpha": 75.85, "beta": 98.19, "gamma": 68.29}, "sites": [["Fr", "1a", 0, 0, 0], ["Cu", "1f", 0.5, 0, 0.5], ["Cl", "2i", 0.181, 0.4273, 0.0974], ["Cl", "2i", 0.3199, 0.7901, 0.616], ["Cl", "2i", 0.3579, 0.1971, 0.6997]], "relaxed_in": "r²SCAN+rVV10", "starting_structure": "a guess, made by putting other elements into another crystal's structure, with its cell estimated from like compounds, by learned potentials and a fit to DFT's volumes"}, "ground_state": {"method": "r²SCAN+rVV10", "program": "dft", "energy_above_hull_meV_per_atom": 57, "band_gap_eV": 0.8, "band_gap_with_spin_orbit_eV": 0.79, "magnetic_order": "none"}, "notes_on_the_results": {"notes": ["In hindsight, the test on AgO probably shows no error of HSE06's."]}, "run_times": {"this_property": ["HSE06 single point with band energies, 2 runs (8 atoms): 14 s (80 k-points, bands at 9 k-points) and 14 s (18 k-points, bands at 3 k-points) on 16 vCPUs (AMD EPYC).", "HSE06+SOC single point with band energies (8 atoms, 18 k-points, bands at 3 k-points): 2.4 min on 32 vCPUs (AMD EPYC).", "Together these used 85 vCPU-minutes."]}}